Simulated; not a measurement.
{"formula": "Ba2LaCo2TaO8", "space_group": "P2/m", "property": "band gap", "method": {"name": "HSE06, without phonons or spin–orbit coupling, but for the values that name the coupling", "program": "dft", "known_error": "In our tests on 44 magnetic insulators of 3d metals, HSE06 missed the measured gap, mostly an edge of absorption, by 0.7 eV on average, and was usually too wide."}, "notes": ["Whether the gap is direct is judged in the zone of the magnetic cell, which is twice as large as the crystal's primitive cell and folds its bands.", "That is with the moments along c, and is only an estimate, since a magnet's band edges may be other states in the two methods.", "The remaining notes are on the crystal's structure and ground state.", "r²SCAN+U can choose the wrong magnetic order, or give one to a crystal that really has none.", "With a U, an order of the d orbitals can distort a crystal far more than it really does."], "structure": {"cell": {"a": 4.033, "b": 4.026, "c": 11.835, "beta": 90.16}, "sites": [["Ba", "2m", 0.0066, 0, 0.3051], ["La", "1a", 0, 0, 0], ["Co", "2n", 0.4934, 0.5, 0.8459], ["Ta", "1h", 0.5, 0.5, 0.5], ["O", "1f", 0, 0.5, 0.5], ["O", "1g", 0.5, 0, 0.5], ["O", "2m", 0.4975, 0, 0.1308], ["O", "2n", 0.0031, 0.5, 0.8679], ["O", "2n", 0.4951, 0.5, 0.3351]], "relaxed_in": "r²SCAN+U (U = 2.3 eV on Co)", "starting_structure": "a calculated one from the Open Quantum Materials Database"}, "values": {"band_gap_eV": 1.56, "gap_type": "indirect", "least_direct_gap_eV": 1.98, "band_gap_with_spin_orbit_eV": 1.54, "sizes_of_the_largest_moments_within_atomic_spheres_μB": {"Co": 2.5}}, "ground_state": {"method": "r²SCAN+U", "program": "dft", "energy_above_hull_meV_per_atom": 16, "band_gap_eV": 0.79, "band_gap_with_spin_orbit_eV": 0.77, "magnetic_order": "antiferromagnetic"}, "notes_on_the_results": {"notes": ["The gap with spin–orbit coupling is HSE06's, less the 0.02 eV that the coupling takes from the gap in r²SCAN+U on this structure.", "The remaining notes are on the crystal's structure and ground state.", "The crystal's structure is within 0.1 Å of space group P4/mmm.", "The crystal's relaxation began in space group P4/mmm with 14 atoms in the primitive cell, and didn't keep that symmetry."]}, "run_times": {"this_property": ["HSE06 single point with band energies (28 atoms, 18 k-points, bands at 2 k-points, spin-polarised): 9.7 min on 16 vCPUs (Intel Xeon)."]}}